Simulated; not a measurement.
{"formula": "Rb3Hg2ZnF9", "space_group": "P-3m1", "property": "electric field gradients and quadrupole couplings", "method": {"name": "r²SCAN", "program": "dft", "known_error": "These runs use's own PAW data, which differ from the ground state's."}, "notes": ["The gradients are for atoms at rest. Vzz is the tensor's principal value of largest size. A coupling is the size of eQVzz/h, for the isotope's tabulated quadrupole moment Q (Stone, IAEA, INDC(NDS)-0833, 2021). A site's number counts its element's sites in the structure's order.", "Spin–orbit coupling is left out, which can move the gradients at and beside Hg. In our tests it moved some heavy elements' by next to nothing, and Bi's in Bi₂Se₃ by over half.", "We haven't compared a gradient at Hg with measurement, so the known error doesn't cover it.", "The remaining notes are on the crystal's structure and ground state.", "The gap of a halide in r²SCAN is typically 25 to 35% too narrow, by our tests."], "values": {"sites": {"Rb1": {"Vzz_1e21_V_per_m2": -0.61, "asymmetry": 0.0, "isotope": "87Rb", "quadrupole_coupling_size_MHz": 1.97, "highest_NQR_line_MHz": 0.987}, "Rb2": {"Vzz_1e21_V_per_m2": 0.38, "asymmetry": 0.0, "isotope": "87Rb", "quadrupole_coupling_size_MHz": 1.24, "highest_NQR_line_MHz": 0.621}, "Hg": {"Vzz_1e21_V_per_m2": -0.83, "asymmetry": 0.0, "Vzz_axis": "along c", "isotope": "201Hg", "quadrupole_coupling_size_MHz": 7.81, "highest_NQR_line_MHz": 3.9}, "Zn": {"Vzz_1e21_V_per_m2": 0.31, "asymmetry": 0.0, "isotope": "67Zn", "quadrupole_coupling_size_MHz": 0.91, "highest_NQR_line_MHz": 0.273}, "F1": {"Vzz_1e21_V_per_m2": 11.3, "asymmetry": 0.01}, "F2": {"Vzz_1e21_V_per_m2": 10.6, "asymmetry": 0.0}}}, "structure": {"cell": {"a": 6.191, "c": 7.609}, "sites": [["Rb", "1a", 0, 0, 0], ["Rb", "2d", "1/3", "2/3", 0.3301], ["Hg", "2d", "1/3", "2/3", 0.8154], ["Zn", "1b", 0, 0, 0.5], ["F", "3e", 0.5, 0, 0], ["F", "6i", 0.1546, 0.8454, 0.6523]], "relaxed_in": "r²SCAN", "starting_structure": "a calculated one from the Alexandria database"}, "ground_state": {"method": "r²SCAN", "program": "dft", "energy_above_hull_meV_per_atom": 5, "magnetic_order": "none"}, "run_times": {"this_property": ["r²SCAN single point with electric field gradients (15 atoms, 144 k-points): 9 s on 4 vCPUs (Intel Xeon)."]}}